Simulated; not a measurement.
{"formula": "SrLaPt", "space_group": "Pmmn", "property": "Bader charges", "method": {"name": "r²SCAN+rVV10, with Bader's analysis of the density", "program": "our DFT code", "known_error": "In our tests on over 100 crystals, our DFT code's and VASP's mean charges of an element differed by 0.01 e in the median, and by about 0.3 e at most, in perchlorates, where our DFT code's match a calculation with all the electrons."}, "notes": ["A Bader charge is not an oxidation state: in a salt it's usually smaller, and in an alloy it also counts how the atoms share the space.", "Our own script averages the atoms' charges, and gives any maximum of the density on a bond between two like atoms of a non-metal or metalloid to those atoms.", "Electrons between the atoms, as in an electride, count as an atom's unless the density has a maximum there.", "The values leave out spin–orbit coupling."], "structure": {"origin_choice": 2, "cell": {"a": 4.409, "b": 5.789, "c": 8.595}, "sites": [["Sr", "2a", 0.25, 0.25, 0.1272], ["La", "2a", 0.25, 0.25, 0.5957], ["Pt", "2b", 0.25, 0.75, 0.6319]], "relaxed_in": "r²SCAN+rVV10", "starting_structure": "a calculated one from the Open Quantum Materials Database"}, "values": {"mean_charges_e": {"Sr": 0.97, "La": 1.21, "Pt": -2.18}, "mean_basin_volumes_Å3": {"Sr": 33.4, "La": 31.6, "Pt": 44.7}}, "ground_state": {"method": "r²SCAN+rVV10", "program": "our DFT code", "energy_above_hull_meV_per_atom": 36, "magnetic_order": "none"}, "run_times": {"this_property": ["Our DFT code, r²SCAN+rVV10 single point with Bader charges (6 atoms, 384 k-points): 33 s on 4 vCPUs (AMD EPYC)."]}}